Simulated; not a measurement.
{"conductor": "Au (fcc)", "grain_boundary": "asymmetric 61.9° boundary (1 -5 5)/(-7 -1 1) (Σ17)", "series": ["Asymmetric high-angle grain boundaries in Au (fcc)", "The asymmetric 61.9° boundary (1 -5 5)/(-7 -1 1) (Σ17) in cubic conductors"], "method_of_the_energies": "Plane-wave PAW DFT in our DFT code, at 0 K, without vibrations or spin–orbit coupling. The periodic cell has 174 atoms, and two boundaries about 17 Å apart, which an inversion makes alike. r²SCAN relaxed its atoms (to 0.015 eV/Å, on a coarser mesh, and without the program's test for saddles) and its third vector. The energies are single points on a mesh of 100 k-points in the whole zone, in 2 layers along the normal, with a Gaussian smearing of 0.15 eV extrapolated to none, and with the search for lower electronic states on. Those in PBEsol and RPBE are on r²SCAN's structures, scaled evenly to each method's own bulk volume. The plane waves fade out smoothly around 450 eV in r²SCAN, 450 eV in PBEsol and 450 eV in RPBE. The boundary's energy is the excess over the perfect crystal, on the same k-points in the plane, so that much of their error cancels.", "method_of_the_resistance": "Landauer transmission at zero bias between two semi-infinite perfect crystals, from plane-wave PAW DFT in our DFT code, in r²SCAN, PBEsol, LAK (the meta-GGA of Lebeda, Aschebrock and Kümmel) and PBEsol+SOC (with spin–orbit coupling), all on one structure. The junction's potential comes from a slab of 243 atoms, with about 15 Å or more of each crystal, k-points that span 38 Å or more, a Gaussian smearing of 0.1 eV and no search for lower electronic states. Each crystal's potential comes from a bulk run of its own. The plane waves fade out smoothly around 420 eV in r²SCAN, 330 eV in PBEsol, 570 eV in LAK and 330 eV in PBEsol+SOC. The conductance per area, G, is averaged over the electrons' energies at 300 K, with the atoms at rest, and is summed over 62 inequivalent k-points in r²SCAN, on a fixed mesh of 12×10. With G₁ and G₂ the perfect crystals' ballistic conductances, the specific resistance is 1/G − (1/G₁ + 1/G₂)/2, a formula that takes the arriving electrons' directions to be randomised. 1 fΩ m² is 10⁻¹⁵ Ω m². The junction is one boundary of the periodic cell, cut midway to the next on each side, and not relaxed again. The program's second, refined self-consistent run was left out.", "structure_found_by": "Learned potentials only proposed the structures. 2 independent searches, and one more from their best, made 3,168 trials on the learned NEP89 and PET-MAD-XS, many with annealing, that varied the grains' slide and the boundary's number of atoms. The learned PET-MAD ranked the best. r²SCAN relaxed 5 candidates, and this is the lowest that ended soundly, as the relaxation's mesh ranked them. No larger repeat was tried, and the search kept the boundary to a layer about 10 Å thick.", "tests": "These tests began from our usual meshes, which have a single layer of k-points along the normal. We tested one randomly drawn high-angle boundary in each of nine conductors, in r²SCAN. Grains about 1.7 times as thick changed the energy by at most 3%. Outside MoSi2, they changed the resistance by 4% in Cu and by under 2% in the rest. In six, 18 Å of each crystal in place of 11, and a finer sum over k-points, each changed the resistance by under 1%. MoSi2's changed by 7% with a longer slab and by 2% with a finer sum. Searches twice as long, from other seeds, changed the energy by at most 1.9% for eight boundaries in elemental metals and eight in compounds, but two of their resistances by 5 and 9%. For one boundary each in CoAl, RhAl, IrAl, NiSi and NiSi2, 22 Å of each crystal in place of 15 changed the resistance by at most 0.4%, though a crystal's potential had strayed by up to 0.5 eV. On 15 ordered grain boundaries in 11 conductors, 25 Å of each crystal in the slab changed the resistance by at most 0.5%. As a second code, SIESTA with TBtrans repeated 21 of our smaller general boundaries and faults in PBEsol, on the same structures and by the same formula. Of those, 9 had guests, and all were drawn at random. Our DFT code's whole resistance differed from SIESTA's by a median 0.9%, and by at most 19%.", "lab_check": "This method missed its lab check. As a share of what measured polycrystals show for each boundary crossed, which is itself uncertain by up to twofold, the median resistance of three to five clean general boundaries was about 110% in Al, 30% in Cu and 30% in Ni. Against less certain measurements it was about 110% in Ag, 50% in Au and 90% in Mo. In Zn the search gave too few boundaries to compare. Earlier studies by this method missed too, as real boundaries in bulk metals resisted more than the calculated ones. These energies haven't been compared with measurements.", "geometry": {"chosen": "At random, from the boundaries with unlike planes on the two sides that fit a small periodic cell, are turned by over 15° and lie over 10° from a symmetric one, leaving out those near Σ3 to Σ11. It stands for a general boundary, but isn't a draw from a real film's.", "lower grain": {"plane": "(1 -5 5)", "along_x": "[0 -1 -1]"}, "upper grain": {"plane": "(-7 -1 1)", "along_x": "[0 -1 -1]"}, "disorientation_deg": 61.9, "that_smallest_equivalent_rotation's_axis_from_the_boundary's_normal_deg": 37, "sigma": 17, "largest_strain_of_either_grain_in_the_plane_percent": 0.0, "r²SCAN_lattice_constants_A": [4.124, 4.124, 4.124]}, "energy_J_m2": {"r²SCAN": 0.28, "PBEsol": 0.37, "RPBE": 0.23}, "resistance": {"r²SCAN": {"specific_resistance_fOhm_m2": 0.194, "conductance_per_fOhm_m2": 0.7547, "perfect_crystal's_ballistic_conductance_per_fOhm_m2": {"lower grain": 0.892, "upper grain": 0.877}, "percent_of_channels_reflected": {"lower grain": 15.4, "upper grain": 13.9}, "percent_that_must_reflect_for_want_of_a_channel_at_the_same_wavevector_of_this_cell": {"lower grain": 5.0, "upper grain": 3.0}, "change_in_the_resistance_on_every_other_k_point_percent": 4.9}, "PBEsol": {"specific_resistance_fOhm_m2": 0.204, "conductance_per_fOhm_m2": 0.7482, "perfect_crystal's_ballistic_conductance_per_fOhm_m2": {"lower grain": 0.891, "upper grain": 0.875}, "percent_of_channels_reflected": {"lower grain": 16.0, "upper grain": 14.5}, "percent_that_must_reflect_for_want_of_a_channel_at_the_same_wavevector_of_this_cell": {"lower grain": 5.0, "upper grain": 3.0}, "change_in_the_resistance_on_every_other_k_point_percent": 4.0}, "LAK": {"specific_resistance_fOhm_m2": 0.187, "conductance_per_fOhm_m2": 0.7596, "perfect_crystal's_ballistic_conductance_per_fOhm_m2": {"lower grain": 0.896, "upper grain": 0.875}, "percent_of_channels_reflected": {"lower grain": 15.2, "upper grain": 13.2}, "percent_that_must_reflect_for_want_of_a_channel_at_the_same_wavevector_of_this_cell": {"lower grain": 5.0, "upper grain": 3.0}, "change_in_the_resistance_on_every_other_k_point_percent": 4.1}, "PBEsol+SOC": {"specific_resistance_fOhm_m2": 0.222, "conductance_per_fOhm_m2": 0.7377, "perfect_crystal's_ballistic_conductance_per_fOhm_m2": {"lower grain": 0.891, "upper grain": 0.874}, "percent_of_channels_reflected": {"lower grain": 17.2, "upper grain": 15.6}, "percent_that_must_reflect_for_want_of_a_channel_at_the_same_wavevector_of_this_cell": {"lower grain": 5.0, "upper grain": 3.0}, "change_in_the_resistance_on_every_other_k_point_percent": 3.9}}, "its_range_across_methods_as_percent_of_their_mean": 17.3, "resistivity_that_one_such_boundary_across_a_line_every_10_nm_would_add_uOhm_cm": {"r²SCAN": 1.94, "PBEsol": 2.04, "LAK": 1.87, "PBEsol+SOC": 2.22}, "resistance_over_that_of_a_wall_that_scatters_every_electron_at_random": {"r²SCAN": 0.17, "PBEsol": 0.18, "LAK": 0.17, "PBEsol+SOC": 0.2}, "copper_by_the_same_methods": {"of": "the same boundary", "specific_resistance_fOhm_m2": {"r²SCAN": 0.145, "PBEsol": 0.145, "LAK": 0.148}, "this_one's_over_that": {"r²SCAN": 1.3, "PBEsol": 1.4, "LAK": 1.3}}, "the_boundary": {"about": "In r²SCAN, against the perfect crystal with as many atoms. An atom is disturbed if its dozen or so nearest neighbours lie, as a root mean square, over 0.29 Å from their places on either side.", "repeat's_area_A2": 91.1, "excess_volume_A3_per_A2": 0.23, "disturbed_atoms_per_nm2": 23.0, "thickness_of_their_layer_A": 3.7, "change_in_pairs_within_3.52_A_per_nm2": {"Au–Au": -9.9}, "shortest_distances_A": {"Au–Au": {"here": 2.76, "in_the_bulk": 2.92}}, "roomiest_hole's_distance_to_its_atoms_A": {"here": 2.37, "in_the_bulk": 2.06}}, "structure": {"repeat_in_the_plane_A": [[8.7493, 0.0, 0.0], [1.4582, 10.4138, 0.0]], "lower_crystal": {"fills_the_heights_below_A": 0.0, "vectors_A": [[-2.9164, 0.0, 0.0], [-1.4582, -10.4138, 0.0], [0.0, 4.0838, 0.5775]], "atoms_A": [["Au", 4.375, 8.372, -0.289]]}, "atoms_between_A": [["Au", 2.917, 2.038, 0.285], ["Au", 8.75, 2.038, 0.285], ["Au", 5.834, 2.038, 0.285], ["Au", 8.752, 6.13, 0.868], ["Au", 5.835, 6.13, 0.868], ["Au", 2.919, 6.13, 0.868], ["Au", 2.921, 10.208, 1.446], ["Au", 5.837, 10.208, 1.446], ["Au", 8.754, 10.208, 1.446], ["Au", 4.38, 3.873, 2.01], ["Au", 7.297, 3.873, 2.01], ["Au", 1.464, 3.873, 2.01], ["Au", 4.382, 7.977, 2.609], ["Au", 7.299, 7.977, 2.61], ["Au", 1.466, 7.977, 2.609], ["Au", 5.843, 1.61, 3.178], ["Au", 2.926, 1.61, 3.178], ["Au", 8.759, 1.61, 3.178], ["Au", 8.759, 5.724, 3.737], ["Au", 5.843, 5.724, 3.737], ["Au", 2.927, 5.724, 3.737], ["Au", 5.846, 9.806, 4.37], ["Au", 8.762, 9.806, 4.37], ["Au", 2.93, 9.806, 4.371], ["Au", 7.305, 3.437, 4.871], ["Au", 1.472, 3.437, 4.871], ["Au", 4.389, 3.437, 4.871], ["Au", 4.389, 7.6, 5.486], ["Au", 1.473, 7.601, 5.486], ["Au", 7.305, 7.601, 5.486], ["Au", 2.934, 1.185, 6.098], ["Au", 5.85, 1.185, 6.098], ["Au", 8.767, 1.185, 6.098], ["Au", 5.853, 5.278, 6.572], ["Au", 8.769, 5.278, 6.572], ["Au", 2.936, 5.278, 6.572], ["Au", 5.854, 9.411, 7.414], ["Au", 2.938, 9.411, 7.415], ["Au", 8.771, 9.411, 7.414], ["Au", 7.314, 3.096, 7.766], ["Au", 4.398, 3.096, 7.766], ["Au", 1.481, 3.096, 7.766], ["Au", 7.315, 7.071, 8.26], ["Au", 4.398, 7.072, 8.26], ["Au", 1.482, 7.072, 8.26], ["Au", 2.941, 0.988, 8.989], ["Au", 5.858, 0.988, 8.989], ["Au", 8.773, 0.989, 8.99], ["Au", 2.942, 4.734, 9.596], ["Au", 8.774, 4.733, 9.597], ["Au", 5.859, 4.732, 9.597], ["Au", 8.774, 7.459, 10.591], ["Au", 5.857, 7.457, 10.592], ["Au", 2.941, 7.456, 10.592], ["Au", 2.941, 10.183, 11.02], ["Au", 5.858, 10.183, 11.021], ["Au", 8.774, 10.185, 11.022], ["Au", 1.485, 2.631, 11.123], ["Au", 4.401, 2.631, 11.124], ["Au", 7.318, 2.633, 11.129], ["Au", 4.4, 5.394, 12.025], ["Au", 1.483, 5.394, 12.025], ["Au", 7.316, 5.396, 12.026], ["Au", 1.484, 8.422, 12.814], ["Au", 4.4, 8.422, 12.814], ["Au", 7.317, 8.422, 12.814], ["Au", 2.942, 0.914, 13.211], ["Au", 5.858, 0.913, 13.213], ["Au", 8.776, 0.914, 13.213], ["Au", 2.942, 3.64, 13.712], ["Au", 5.858, 3.641, 13.712], ["Au", 8.775, 3.641, 13.713], ["Au", 2.943, 6.479, 14.346], ["Au", 5.859, 6.48, 14.346], ["Au", 8.776, 6.48, 14.346], ["Au", 2.943, 9.455, 15.035], ["Au", 8.776, 9.455, 15.036], ["Au", 5.86, 9.455, 15.035], ["Au", 1.485, 1.881, 15.532], ["Au", 4.401, 1.881, 15.532], ["Au", 7.317, 1.881, 15.533], ["Au", 7.318, 4.689, 16.089], ["Au", 1.485, 4.689, 16.089], ["Au", 4.402, 4.689, 16.089], ["Au", 1.486, 7.534, 16.645], ["Au", 4.402, 7.534, 16.645], ["Au", 7.318, 7.534, 16.645]], "upper_crystal": {"fills_the_heights_above_A": 16.978, "vectors_A": [[-2.9164, 0.0, 0.0], [1.4582, -10.4138, 0.0], [0.0, 2.8587, 0.5775]], "atoms_A": [["Au", 2.944, 0.019, 17.266]]}}, "run_times": ["r²SCAN relaxation of the bulk, in our DFT code (1 atoms): 7 s on 16 vCPUs (AMD EPYC).", "search for the boundary's low forms, on the learned potentials NEP89, PET-MAD-XS and PET-MAD, 3 runs: 1,846 to 1,971 s each on 32 vCPUs (AMD EPYC, Intel Xeon).", "r²SCAN relaxation of a form of the boundary, in our DFT code, 5 runs (168 to 174 atoms): 29 to 64 s each on one H100.", "r²SCAN single points of the grains' perfect crystals, in our DFT code (1 atoms): 54 s on 16 vCPUs (Intel Xeon).", "r²SCAN single point of the bicrystal, in our DFT code (174 atoms): 92 s on one H100.", "r²SCAN single points of the grains' perfect crystals, in our DFT code (1 atoms): 14 s on one H100.", "PBEsol relaxation of the bulk, in our DFT code (1 atoms): 6 s on one H200.", "PBEsol single point of the bicrystal, in our DFT code (174 atoms): 77 s on one H100.", "PBEsol single points of the grains' perfect crystals, in our DFT code (1 atoms): 17 s on one H100.", "RPBE relaxation of the bulk, in our DFT code (1 atoms): 7 s on one H200.", "RPBE single point of the bicrystal, in our DFT code (174 atoms): 67 s on one H100.", "RPBE single points of the grains' perfect crystals, in our DFT code (1 atoms): 24 s on one H100.", "r²SCAN transmission in our DFT code (243 atoms): 120 s on one H100.", "PBEsol transmission in our DFT code (243 atoms): 100 s on one H100.", "LAK transmission in our DFT code (243 atoms): 170 s on one H100.", "PBEsol+SOC transmission in our DFT code (243 atoms): 618 s on one H100."]}